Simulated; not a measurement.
{"formula": "Cs2Th2Se5", "space_group": "Cmce", "property": "relaxed structure and formation energy", "method": {"name": "r²SCAN+rVV10", "program": "our DFT code"}, "notes": ["A learned potential took the relaxation's first steps, and DFT finished it. No distortion of lower symmetry was looked for, except any that an order of spins or orbitals brings, so the crystal may be unstable against one.", "The values with spin–orbit coupling rest on a further run, with no atom moved. All the others leave it out. In our tests on ThN and ThTe, the coupling raised the formation energy by 0.01 eV per atom in our DFT code, but by 0.06 and 0.03 in VASP.", "The hull is built from a list of measured and predicted phases of these elements, in the same method. Most of those were relaxed by a learned potential and then loosely by DFT, which in a few left the potential's cell as it was.", "In our tests the cohesive energies of Th to Cm missed by up to 1 eV per atom.", "A label such as Se1 counts that element's sites, in the structure's order.", "The formation energy is relative to bcc Cs, fcc Th and trigonal Se.", "Our list of phases has no other structure of this formula, so none was compared.", "Thorium has no stable isotope, so this crystal is radioactive.", "The gap in r²SCAN+rVV10 is typically 20 to 30% too narrow, by our tests.", "With spin–orbit coupling a gap in r²SCAN+rVV10 is usually too narrow, so it needn't be nearer the real one than the gap without."], "values": {"formation_energy_eV_per_atom": -1.918, "energy_above_hull_meV_per_atom": 0, "cohesive_energy_eV_per_atom": 5.0, "band_gap_eV": 1.14, "gap_is_direct": false, "least_direct_gap_eV": 1.15, "density_g_per_cm3": 6.42, "volume_Å3_per_atom": 32.35, "magnetic_order": "none", "formation_energy_with_spin_orbit_eV_per_atom": -1.917, "band_gap_with_spin_orbit_eV": 0.93, "least_direct_gap_with_spin_orbit_eV": 0.95, "dimensions_of_bonding": 3, "is_polar": false, "nearest_neighbours_Å": {"Th–Se": 2.9, "Cs–Se": 3.6}, "neighbours": {"Cs": "7 Se (1 at 3.60, 4 at 3.61 and 2 at 3.62 Å)", "Th": "8 Se (2 at 2.90, 2 at 3.07 and 4 at 3.13 Å) and 1 Th at 3.80 Å", "Se1": "4 Th at 3.07 Å and 2 Cs at 3.60 Å", "Se2": "3 Th (1 at 2.90 and 2 at 3.13 Å) and 3 Cs (2 at 3.61 and 1 at 3.62 Å)"}, "lowest_mixture_of_other_formulas": [{"formula": "Cs2ThSe3", "space_group": "C2/m", "share_of_atoms": 0.667, "formation_energy_eV_per_atom": -1.822, "structure_is_from": "Alexandria"}, {"formula": "ThSe2", "space_group": "Pnma", "share_of_atoms": 0.333, "formation_energy_eV_per_atom": -2.036, "structure_is_from": "the Materials Project"}], "energy_above_that_mixture_meV_per_atom": -25}, "structure": {"cell": {"a": 17.306, "b": 8.2, "c": 8.206}, "sites": [["Cs", "8d", 0.2078, 0, 0], ["Th", "8f", 0, 0.1636, 0.3363], ["Se", "4a", 0, 0, 0], ["Se", "16g", 0.1065, 0.1437, 0.6436]], "relaxed_in": "r²SCAN+rVV10", "before_relaxation": {"source": "a calculated one from the Alexandria database", "space_group": "Cmce", "cell": {"a": 17.638, "b": 8.259, "c": 8.268}, "sites": [["Cs", "8d", 0.2054, 0, 0], ["Th", "8f", 0, 0.1642, 0.3358], ["Se", "4a", 0, 0, 0], ["Se", "16g", 0.1046, 0.1427, 0.6427]]}}, "notes_on_the_results": {"notes": ["Through its 8 Se, Th shares faces with 5 Th, and corners with 2 Th. That count leaves out Cs.", "The relaxed crystal is itself among the listed phases, one from Alexandria.", "No moments survive from a start with parallel spins.", "The band gap is indirect, from Γ to the zone-boundary point k = (1, 0, 0). The least direct gap lies at the zone-boundary point k = (1, 0, 0). Here k is in the reciprocal axes of the conventional cell."], "on_the_method": {"known_error": "On compounds with a large volume per atom in our tests, it missed measured formation enthalpies by 0.06 eV per atom and volumes by 1.7% on average. Its competing phases and elements may have used any of our builds. Put on one zero, their energies agreed within 0.13 meV per atom in nine of ten, but about one magnetic run in fifty ended in another state."}}, "run_times": {"relaxation_and_ground_state": ["The learned potential PET-MAD, first guess at the structure, which DFT may not use (18 atoms): 9 s on 4 vCPUs (AMD EPYC).", "Our DFT code, r²SCAN+rVV10 single point, 3 runs (18 atoms): from 13 s (3×3×3 k-mesh) to 22 s (90 k-points) on 4 vCPUs, summing to 49 s.", "Our DFT code, r²SCAN+rVV10 relaxation (18 atoms, 3×3×3 k-mesh, 6 steps): 39 s on 4 vCPUs (Intel Xeon 6975P-C).", "Our DFT code, r²SCAN+rVV10 single point with band energies, 2 runs (18 atoms, 3×3×3 k-mesh): 16 s (bands at 17 k-points) and 1.8 min (bands at 47 k-points) on 4 vCPUs.", "Our DFT code, r²SCAN+rVV10+SOC single point with band energies (18 atoms, 3×3×3 k-mesh, bands at 12 k-points): 46 s on 4 vCPUs (AMD EPYC 9R45).", "Our DFT code, r²SCAN+rVV10+SOC single point with band energies (18 atoms, 3×3×3 k-mesh, with a search for the band edges over many further k-points): 4 s on one H100 GPU.", "Together these used 18 vCPU-minutes and 4 s of an H100."]}}